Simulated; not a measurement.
{"formula": "Cs2Au3Tl", "space_group": "Pmma", "property": "Bader charges", "method": {"name": "r²SCAN, with Bader's analysis of the density", "program": "our DFT code", "known_error": "In our tests on over 100 crystals, our DFT code's and VASP's mean charges of an element differed by 0.01 e in the median, and by about 0.3 e at most, in perchlorates, where our DFT code's match a calculation with all the electrons."}, "notes": ["Sites are numbered by element in the order of the structure's list, and are given only where an element's atoms differ by 0.05 e or more.", "A Bader charge is not an oxidation state: in a salt it's usually smaller, and in an alloy it also counts how the atoms share the space.", "Our own script averages the atoms' charges, and gives any maximum of the density on a bond between two like atoms of a non-metal or metalloid to those atoms.", "Electrons between the atoms, as in an electride, count as an atom's unless the density has a maximum there.", "The values leave out spin–orbit coupling."], "values": {"mean_charges_e": {"Cs": 0.74, "Au": -0.48, "Tl": -0.04}, "charges_of_unlike_sites_e": {"Au1": -0.32, "Au2": -0.56}, "mean_basin_volumes_Å3": {"Cs": 34.5, "Au": 28.9, "Tl": 34.7}}, "structure": {"cell": {"a": 5.907, "b": 6.972, "c": 9.245}, "sites": [["Cs", "2e", 0.25, 0, 0.3709], ["Cs", "2f", 0.25, 0.5, 0.1338], ["Au", "2a", 0, 0, 0], ["Au", "4k", 0.25, 0.2063, 0.7888], ["Tl", "2f", 0.25, 0.5, 0.5804]], "relaxed_in": "r²SCAN", "starting_structure": "a calculated one, made by putting other elements into a structure from the Materials Project or the Crystallography Open Database and relaxing it with the learned potential PET-OMat"}, "ground_state": {"method": "r²SCAN", "program": "our DFT code", "energy_above_hull_meV_per_atom": 0, "magnetic_order": "none"}, "run_times": {"this_property": ["Our DFT code, r²SCAN single point with Bader charges (12 atoms, 240 k-points): 16 s on 16 vCPUs (Intel Xeon)."]}}